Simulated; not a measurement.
{"formula": "Pb2B2O5", "space_group": "P1", "property": "Seebeck coefficient against doping and temperature", "of": {"carriers": "holes"}, "method": {"name": "Boltzmann equation at a constant relaxation time, on HSE06's bands with spin–orbit coupling, as our own script fitted them to its levels and r²SCAN's", "program": "The DFT code and BoltzTraP2 26.3.1", "known_error": "In our only tests with gaps over 1 eV in r²SCAN, on three oxides and TiCoSb, whose gaps reach 2.2 eV, it fell short of all 14 measured coefficients, typically by a third."}, "notes": ["BoltzTraP2 interpolated the bands from 259 k-points that symmetry leaves distinct, and misses further points near the edges by about 1 meV.", "Each mass is that of one parabolic band with as many holes and the same conductivity or Seebeck coefficient.", "The values without an axis are for grains of all orientations side by side. In so low a symmetry the axes are the conductivity's principal ones, which are found anew at each doping and temperature.", "While one sign of carrier conducts, the coefficient depends on how the relaxation time changes with energy, and not on its length. The second set of values has scattering in proportion to the density of states, which in doped crystals missed measurements by more, nearly always falling short, and sometimes had the wrong sign.", "The highest power factor is sought among the dopings of 10¹⁷ to 10²¹ per cm³ that give the coefficient the carriers' own sign, and leave the Fermi level within 0.5 eV of the gap.", "Doping only moves the Fermi level in the static crystal's bands, which is crude at 10²¹ per cm³. Phonon drag and polarons are left out, and whether the crystal can be so doped or so heated isn't calculated.", "The remaining notes are on the crystal's structure and ground state.", "The gap in r²SCAN is typically 20 to 30% too narrow, by our tests.", "With spin–orbit coupling a gap in r²SCAN is usually too narrow, so it needn't be nearer the real one than the gap without."], "values": {"net_doping_per_cm3": [1e+18, 1e+19, 1e+20, 1e+21], "seebeck_coefficient_microvolt_per_K": {"300 K": [660, 462, 267, 85], "600 K": [717, 519, 320, 118], "900 K": [747, 548, 350, 149]}, "seebeck_coefficient_with_scattering_by_density_of_states_microvolt_per_K": {"300 K": [580, 382, 191, 28], "600 K": [679, 481, 284, 101], "900 K": [735, 537, 340, 154]}, "seebeck_coefficient_by_axis_microvolt_per_K": {"best conducting": {"300 K": [656, 457, 262, 77], "600 K": [711, 513, 314, 111], "900 K": [740, 542, 343, 141]}, "second": {"300 K": [663, 465, 271, 89], "600 K": [720, 521, 323, 120], "900 K": [750, 551, 353, 152]}, "third": {"300 K": [672, 474, 282, 116], "600 K": [738, 540, 342, 141], "900 K": [767, 569, 370, 170]}}, "conductivity_over_relaxation_time_1e18_per_ohm_m_s": {"300 K": [0.0068, 0.067, 0.65, 4.5], "600 K": [0.0036, 0.036, 0.35, 2.7], "900 K": [0.0024, 0.024, 0.24, 1.9]}, "conductivity_over_relaxation_time_by_axis_1e18_per_ohm_m_s": {"best conducting": {"300 K": [0.012, 0.12, 1.2, 7.7], "600 K": [0.0062, 0.061, 0.6, 4.5], "900 K": [0.004, 0.04, 0.39, 3.1]}, "second": {"300 K": [0.0059, 0.058, 0.56, 4.0], "600 K": [0.0032, 0.032, 0.31, 2.4], "900 K": [0.0022, 0.022, 0.21, 1.7]}, "third": {"300 K": [0.0023, 0.023, 0.22, 1.7], "600 K": [0.0014, 0.014, 0.14, 1.2], "900 K": [0.001, 0.01, 0.1, 0.89]}}, "fermi_level_below_the_valence_band_top_eV": {"300 K": [-0.14, -0.08, -0.01, 0.06], "600 K": [-0.34, -0.22, -0.1, 0.03], "900 K": [-0.56, -0.38, -0.2, -0.01]}, "conductivity_mass_in_electron_masses": {"300 K": [4.2, 4.2, 4.4, 6.3], "600 K": [7.9, 7.9, 8.1, 11], "900 K": [12, 12, 12, 15]}, "seebeck_mass_in_electron_masses": {"300 K": [3.6, 3.6, 3.6, 3.0], "600 K": [2.8, 2.8, 2.8, 2.2], "900 K": [2.4, 2.4, 2.3, 2.0]}, "highest_power_factor_over_relaxation_time_1e10_W_per_m_K2_s": {"300 K": 5.6, "600 K": 5.1, "900 K": 4.8}, "doping_at_that_power_factor_per_cm3": {"300 K": 3e+20, "600 K": 4e+20, "900 K": 6e+20}, "seebeck_coefficient_at_that_power_factor_microvolt_per_K": {"300 K": 178, "600 K": 200, "900 K": 200}, "gap_of_these_bands_eV": 3.62}, "structure": {"cell": {"a": 6.999, "b": 7.243, "c": 7.843, "alpha": 76.39, "beta": 76.63, "gamma": 73.66}, "sites": [["Pb", "1a", 0, 0, 0], ["Pb", "1a", 0.0168, 0.0841, 0.4871], ["Pb", "1a", 0.1926, 0.5564, 0.328], ["Pb", "1a", 0.566, 0.9541, 0.8559], ["Pb", "1a", 0.6642, 0.4707, 0.6621], ["Pb", "1a", 0.7514, 0.4872, 0.1711], ["B", "1a", 0.0431, 0.6396, 0.7983], ["B", "1a", 0.1895, 0.3099, 0.6991], ["B", "1a", 0.2023, 0.3453, 0.0069], ["B", "1a", 0.4906, 0.8596, 0.3942], ["B", "1a", 0.5234, 0.1634, 0.1583], ["B", "1a", 0.53, 0.1572, 0.4825], ["O", "1a", 0.0334, 0.2586, 0.0983], ["O", "1a", 0.0455, 0.1889, 0.7305], ["O", "1a", 0.0782, 0.5215, 0.6735], ["O", "1a", 0.117, 0.562, 0.9557], ["O", "1a", 0.305, 0.266, 0.8427], ["O", "1a", 0.3255, 0.2877, 0.5236], ["O", "1a", 0.3445, 0.3235, 0.1262], ["O", "1a", 0.4699, 0.9702, 0.2272], ["O", "1a", 0.4866, 0.6675, 0.4335], ["O", "1a", 0.5153, 0.9504, 0.5223], ["O", "1a", 0.614, 0.2102, 0.2933], ["O", "1a", 0.6627, 0.1712, 0.5965], ["O", "1a", 0.6709, 0.1463, 0.9938], ["O", "1a", 0.9023, 0.4318, 0.407], ["O", "1a", 0.9314, 0.8271, 0.7695]], "relaxed_in": "r²SCAN", "starting_structure": "a calculated one from the Materials Project"}, "ground_state": {"method": "r²SCAN", "program": "dft", "energy_above_hull_meV_per_atom": 0, "magnetic_order": "none"}, "notes_on_the_results": {"notes": ["The bands are r²SCAN's, corrected by a fit to HSE06's own levels at 37 k-points. Near the edges the fit misses a point that is left out of it by about 6 meV, on average.", "The bands have a gap of 3.62 eV, against a gap of 2.96 eV in r²SCAN with spin–orbit coupling.", "Within 0.3 eV of their top, the valence bands have maxima at the zone-boundary point k = (0.5, 0.5, 0.5) (one valley) and at the zone-boundary point k = (0, 0, 0.5) (one valley, 0.23 eV lower). Here k is in the reciprocal axes of the conventional cell. Valleys with a barrier of under 15 meV between them count as one."]}, "run_times": {"this_property": ["r²SCAN+SOC single point with band energies, 7 runs (27 atoms, 36 k-points): from 28 s (bands at 7 k-points) to 93 s (bands at 72 k-points) on 16 vCPUs (AMD EPYC), summing to 7.4 min.", "Gaussian-process model of a hybrid's correction to the bands, 3 runs: 2 to 3 s each on 4 vCPUs (AMD EPYC), summing to 7 s.", "HSE06+SOC single point with band energies, 4 runs (27 atoms, 12 k-points, light settings): from 96 s (bands at 6 k-points) to 6.8 min (bands at 9 k-points) on 32 vCPUs, summing to 14 min.", "BoltzTraP2, band interpolation and Boltzmann transport (27 atoms, 20 bands, 259 irreducible k-points): 8 s on 4 vCPUs (AMD EPYC).", "BoltzTraP2, band interpolation and search for valleys (27 atoms, 20 bands, 259 irreducible k-points): 3 s on 4 vCPUs (AMD EPYC).", "Together these used 9.2 vCPU-hours."]}}